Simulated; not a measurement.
{"formula": "C17H13NO3", "space_group": "P-1", "property": "Bader charges", "method": {"name": "r²SCAN+rVV10, with Bader's analysis of the density", "program": "our DFT code", "known_error": "In our tests on over 100 crystals, our DFT code's and VASP's mean charges of an element differed by 0.01 e in the median, and by about 0.3 e at most, in perchlorates, where our DFT code's match a calculation with all the electrons."}, "notes": ["Sites are numbered by element in the order of the structure's list, and are given only where an element's atoms differ by 0.05 e or more.", "A Bader charge is not an oxidation state: in a salt it's usually smaller, and in an alloy it also counts how the atoms share the space.", "Our own script averages the atoms' charges, and gives any maximum of the density on a bond between two like atoms of a non-metal or metalloid to those atoms."], "caution": "The crystal's structure or ground state is in some doubt; see the notes after the results.", "structure": {"cell": {"a": 8.723, "b": 9.294, "c": 9.726, "alpha": 63.16, "beta": 66.57, "gamma": 72.13}, "sites": [["C", "2i", 0.0046, 0.2694, 0.1647], ["C", "2i", 0.0291, 0.6445, 0.2882], ["C", "2i", 0.0201, 0.1539, 0.1052], ["C", "2i", 0.0657, 0.2607, 0.6245], ["C", "2i", 0.1207, 0.4738, 0.1722], ["C", "2i", 0.1408, 0.3506, 0.1121], ["C", "2i", 0.1709, 0.1185, 0.9931], ["C", "2i", 0.2042, 0.6659, 0.1877], ["C", "2i", 0.2348, 0.2655, 0.5169], ["C", "2i", 0.2676, 0.9345, 0.3947], ["C", "2i", 0.293, 0.3129, 1.0017], ["C", "2i", 0.304, 0.154, 0.4361], ["C", "2i", 0.3071, 0.1973, 0.9423], ["C", "2i", 0.3327, 0.3811, 0.48], ["C", "2i", 0.4617, 0.1655, 0.3183], ["C", "2i", 0.4475, 0.7162, 0.7173], ["C", "2i", 0.4901, 0.39, 0.3646], ["H", "2i", 0.0006, 0.1707, 0.6381], ["H", "2i", 0.085, 0.9101, 0.852], ["H", "2i", 0.1112, 0.7012, 0.7482], ["H", "2i", 0.174, 0.8533, 0.4523], ["H", "2i", 0.1831, 0.0271, 0.9479], ["H", "2i", 0.279, 0.4655, 0.5416], ["H", "2i", 0.2763, 1.0015, 0.2671], ["H", "2i", 0.3278, 0.7054, 0.8126], ["H", "2i", 0.3898, 0.8628, 0.4079], ["H", "2i", 0.4002, 0.372, 0.9642], ["H", "2i", 0.4262, 0.1679, 0.8582], ["H", "2i", 0.4375, 0.5182, 0.6649], ["H", "2i", 0.4875, 0.9147, 0.7479], ["O", "2i", 0.2077, 0.0429, 0.479], ["O", "2i", 0.2567, 0.5524, 0.1146], ["O", "2i", 0.2967, 0.7544, 0.1615], ["N", "2i", 0.0127, 0.4785, 0.7273]], "relaxed_in": "r²SCAN+rVV10", "starting_structure": "a measured one from the Crystallography Open Database"}, "values": {"mean_charges_e": {"C": 0.23, "H": 0.07, "O": -1.17, "N": -1.26}, "charges_of_unlike_sites_e": {"C1": -0.03, "C2": 0.44, "C3": -0.03, "C4": 0.0, "C5": 1.18, "C6": 0.01, "C7": -0.02, "C8": 1.52, "C9": 0.01, "C10": 0.44, "C11": -0.03, "C12": 0.54, "C13": -0.02, "C14": -0.05, "C15": -0.02, "C16": -0.03, "C17": -0.03, "H1": 0.1, "H2": 0.04, "H3": 0.08, "H4": 0.06, "H5": 0.05, "H6": 0.1, "H7": 0.06, "H8": 0.06, "H9": 0.05, "H10": 0.1, "H11": 0.07, "H12": 0.05, "H13": 0.06, "O1": -1.16, "O2": -1.13, "O3": -1.22}, "mean_basin_volumes_Å3": {"C": 9.9, "H": 6.5, "O": 15.7, "N": 16.1}}, "ground_state": {"method": "r²SCAN+rVV10", "program": "our DFT code", "energy_above_hull_meV_per_atom": 229, "magnetic_order": "none"}, "notes_on_the_results": {"notes": ["The remaining notes are on the crystal's structure and ground state.", "Its volume ends 8% smaller than in the measured structure from which it began. The calculation leaves out thermal and zero-point expansion.", "In our tests on crystals of molecules, so narrow a gap in r²SCAN+rVV10 was typically 25 to 40% narrower than HSE06's, which may itself be too narrow."]}, "run_times": {"this_property": ["Our DFT code, r²SCAN+rVV10 single point with Bader charges (68 atoms, 64 k-points): 43 s on 16 vCPUs (Intel Xeon)."]}}